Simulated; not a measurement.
{"reaction": "GaCl2(NH2) → GaCl2 + NH2", "what": "Loss of NH2 from amidodichlorogallium as a radical, in the gas", "ligands": {"NH2": "amido"}, "about": "Each species is calculated as one uncharged molecule in vacuum, in its lowest form found, whatever its form in a real solid, liquid or vapour. Molecules are chosen to fill series, and some have never been made.", "series": ["Loss of NH2 from MCl2(NH2) as a radical, in the gas", "Loss of X from GaCl2X as a radical, in the gas", "Loss of NH2 from Ga(NH2)Z2 as a radical, in the gas", "Loss of NH2 from Ga(NH2)ₙCl₃₋ₙ as a radical, in the gas"], "method": {"program": "The DFT code, in Gaussian basis sets, with all electrons and scalar relativity (X2C).", "structures": "Shapes, conformers and spins were searched with the learned potential OrbMol-v2. The lowest few of each spin were then relaxed in PBE0-D3(BJ), which also gave the harmonic vibrations. That used x2c-TZVPPall on C and H, and the energies' basis on other atoms.", "energies": "Single points on those structures, each with a search for lower electronic states, in x2c-TZVPPall (quadruple zeta from K on) with added diffuse functions, and with no counterpoise correction. Open shells are unrestricted, and so is a singlet where that lowers it. Each species has the spin that is lowest in ωB97M-V, which is the main method. ωB97M(2) is a double hybrid.", "CCSD(T)": "On restricted Hartree–Fock orbitals, in x2c-TZVPPall, plus MP2's change on going to x2c-QZVPPall with added diffuse functions. Hf to Hg instead have cc-pwCVTZ-PP and cc-pwCVQZ-PP, with core potentials. The valence is correlated, with any shells just under it, and the rest is frozen. It isn't extrapolated to a complete basis.", "thermal_terms": "An ideal gas at 1 bar, of rigid rotors with PBE0-D3(BJ)'s unscaled harmonic vibrations. The entropy of modes under about 100 cm⁻¹ is damped by Grimme's formula. Only one conformer counts, so entropies and free energies of floppy molecules are rough. All the methods share these terms, and the spin–orbit shift.", "charges_and_bond_orders": "Intrinsic charges and spin populations come from the DFT code's own form of intrinsic atomic orbitals, and bond orders are Wiberg–Mayer indices in similar orbitals.", "spin_orbit_coupling": "Only degenerate radicals' first-order lowering is counted, from their PBE0 orbitals, or for a free atom from the DFT code's built-in PBE atom."}, "check_against_measurements": "This reaction counts as unchecked, as the check had too few cases like it. On 36 measured main-group bond enthalpies (nearly all to H, halogens or alkyls, and none of them to Ga or In), ωB97M-V is off by a mean of 10 kJ/mol (3.1%), and passes the marks that were set beforehand.", "check_of_the_search": "Of 139 random reactions that were searched again, with 2.5 times the effort and other random starts, 0 of 263 species and 2 of 32 saddles came out over 4 kJ/mol lower. The largest fall in a barrier was 41 kJ/mol (13%). The reaction enthalpies moved by a mean of 0.1 kJ/mol (0.04%). That leaves out 1 whose repeat hadn't ended.", "products_less_reactants": {"enthalpy_at_298_K_kJ_per_mol": {"ωB97M-V": 361.0, "PBE0-D3(BJ)": 349.3, "r²SCAN-D4": 341.0, "ωB97M(2)": 369.9, "CCSD(T)": 369.1}, "agreement": "The 5 values agree on its sign. They span 29 kJ/mol, or 8% of ωB97M-V's.", "its_parts_kJ_per_mol": {"ωB97M-V electronic energy": 374.8, "spin–orbit shift": 0.0, "PBE0-D3(BJ) zero-point energy": -17.7, "heating to 298 K": 3.9}, "PBE0-D3(BJ)_entropy_at_298_K_J_per_mol_K": 158, "ωB97M-V_Gibbs_energy_at_1_bar_kJ_per_mol": {"298 K": 314, "500 K": 282, "700 K": 251}, "D3(BJ)_dispersion's_part_of_PBE0's_value_kJ_per_mol": 4.4}, "the_broken_bond_in_PBE0-D3(BJ)": {"ligand": "NH2", "distances_Å": {"Ga–N": 1.783}, "bond_order": 1.02, "relaxed_force_constant_N_per_m": 329, "ligand's_intrinsic_charge_e": -0.29, "ligand's_Bader_charge_e": -0.49, "electronic_energy_to_part_the_unrelaxed_fragments_kJ_per_mol": 371, "their_relaxation_afterwards_kJ_per_mol": {"the rest": -2, "the ligand": -7}}, "ceilings_on_the_rate": {"method": "A rough ceiling, as no path was searched: the equilibrium constant, times the rate at which the two products would rejoin if every collision of hard spheres 5 Å across did so, and at most kT/h. A barrier to rejoining, a change of spin or the need to line up makes the real rate lower, perhaps by powers of ten. It's the forward rate alone, in the high-pressure limit, so a small molecule at a reactor's pressure can be far slower, and a surface far faster. The rates aren't checked against measurements, and an error of 10 kJ/mol changes one 8-fold at 300 °C. The methods share their entropies, whose error can be tenfold too, and isn't in the spread.", "200 °C": {"log10_of_the_rate_per_s": {"ωB97M-V": -21.6, "PBE0-D3(BJ)": -20.3, "r²SCAN-D4": -19.4, "ωB97M(2)": -22.6, "CCSD(T)": -22.5}, "spread_across_methods_in_powers_of_ten": 3.2, "in_ωB97M-V": {"set_by": "the products' parting", "ΔH_kJ_per_mol": 360, "log10_of_the_prefactor_of_exp(−ΔH/RT)_per_s": 18.1}}, "300 °C": {"log10_of_the_rate_per_s": {"ωB97M-V": -14.7, "PBE0-D3(BJ)": -13.6, "r²SCAN-D4": -12.9, "ωB97M(2)": -15.5, "CCSD(T)": -15.4}, "spread_across_methods_in_powers_of_ten": 2.6, "in_ωB97M-V": {"set_by": "the products' parting", "ΔH_kJ_per_mol": 359, "log10_of_the_prefactor_of_exp(−ΔH/RT)_per_s": 18.0}}, "400 °C": {"log10_of_the_rate_per_s": {"ωB97M-V": -9.9, "PBE0-D3(BJ)": -9.0, "r²SCAN-D4": -8.3, "ωB97M(2)": -10.6, "CCSD(T)": -10.5}, "spread_across_methods_in_powers_of_ten": 2.2, "in_ωB97M-V": {"set_by": "the products' parting", "ΔH_kJ_per_mol": 358, "log10_of_the_prefactor_of_exp(−ΔH/RT)_per_s": 17.9}}}, "species": [{"species": "GaCl2(NH2)", "name": "amidodichlorogallium", "formula": "H2Cl2GaN", "spin": "singlet", "starts_relaxed": {"by the learned potential": 24, "by DFT, until clearly higher": 3}, "in_PBE0-D3(BJ)": {"bonds_to_the_centre": [{"ligand": "Cl", "count": 2, "distances_Å": {"Ga–Cl": 2.115}, "bond_order": 0.97, "relaxed_force_constant_N_per_m": 256, "ligand's_intrinsic_charge_e": -0.31}, {"ligand": "NH2", "count": 1, "distances_Å": {"Ga–N": 1.783}, "bond_order": 1.02, "relaxed_force_constant_N_per_m": 329, "ligand's_intrinsic_charge_e": -0.29}], "angles_degrees": {"Cl–Ga–Cl": [119], "Cl–Ga–N": [121]}, "centre's_charge_e": {"intrinsic": 0.92, "Bader": 1.65}, "dipole_moment_D": 2.56, "highest_filled_level_eV": -8.18, "orbital_gap_eV": 6.85, "zero_point_energy_kJ_per_mol": 73.5, "entropy_at_298_K_J_per_mol_K": 339, "strongest_harmonic_infrared_bands_[cm⁻¹,km/mol]": [[139, 64], [209, 88], [450, 88], [746, 70], [779, 55]], "atoms_Å": "Ga 0.000 0.000 0.000; Cl 0.294 -1.848 -0.985; Cl 1.507 1.477 -0.138; N -1.521 0.334 0.868; H -1.628 1.140 1.458; H -2.186 -0.393 1.068"}}, {"species": "GaCl2", "name": "gallium dichloride", "formula": "Cl2Ga", "spin": "doublet", "⟨S²⟩_in_ωB97M-V": 0.754, "starts_relaxed": {"by the learned potential": 8, "by DFT, until clearly higher": 3}, "in_PBE0-D3(BJ)": {"bonds_to_the_centre": [{"ligand": "Cl", "count": 2, "distances_Å": {"Ga–Cl": 2.154}, "bond_order": 1.04, "relaxed_force_constant_N_per_m": 208, "ligand's_intrinsic_charge_e": -0.29}], "angles_degrees": {"Cl–Ga–Cl": [119]}, "centre's_charge_e": {"intrinsic": 0.58, "Bader": 1.1}, "centre's_intrinsic_spin_population": 0.69, "dipole_moment_D": 1.74, "highest_filled_level_eV": -7.15, "orbital_gap_eV": 2.98, "zero_point_energy_kJ_per_mol": 5.3, "entropy_at_298_K_J_per_mol_K": 302, "strongest_harmonic_infrared_bands_[cm⁻¹,km/mol]": [[113, 4], [363, 22], [412, 102]], "atoms_Å": "Ga 0.000 0.000 0.000; Cl -2.016 -0.518 0.554; Cl 1.107 -1.304 -1.309"}}, {"species": "NH2", "name": "aminyl radical", "formula": "H2N", "smiles": "[NH2]", "spin": "doublet", "⟨S²⟩_in_ωB97M-V": 0.753}], "run_times": ["search over shapes, conformers and spins, with the learned potential OrbMol-v2, 3 runs (3 to 6 atoms): 12 to 28 s each on 4 vCPUs (AMD EPYC).", "PBE0-D3(BJ) relaxations and vibrations, in the DFT code, 3 runs (3 to 6 atoms): 11 to 181 s each on 4 vCPUs (AMD EPYC).", "single points in four functionals, with PBE0's charges and bond orders, in the DFT code, 3 runs (3 to 6 atoms): 13 to 52 s each on 4 vCPUs (AMD EPYC).", "CCSD(T) in a triple-zeta basis, and MP2 in a quadruple-zeta one, in the DFT code (6 atoms): 21 s on 8 vCPUs (Intel Xeon).", "CCSD(T) in a triple-zeta basis, and MP2 in a quadruple-zeta one, in the DFT code, 2 runs (3 atoms): 6 to 15 s each on 4 vCPUs (AMD EPYC).", "PBE0-D3(BJ) single points of the two unrelaxed fragments, in the DFT code (3 atoms): 6 s on 4 vCPUs (AMD EPYC)."]}